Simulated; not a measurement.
{"formula": "BaEr2CuO5", "space_group": "Pnma", "property": "the electronic and static permittivities, Born charges and optical vibrations at Γ", "method": {"name": "the dielectric response, starting from the crystal as relaxed in r²SCANh", "program": "our DFT code", "run_in": "r²SCAN, with PBEsol+U's ε∞", "as_run": ["A magnet's response isn't set up here in r²SCANh, so the crystal was relaxed again in r²SCAN. Its cell is then 0.6% larger, and its gap on the k-mesh is 1.59 eV."], "in_general": "Perturbation theory gives the electronic permittivity and, except in most magnets, the Born charges. Where it can't take the ground state's functional, another stands in. Harmonic vibrations give the ions' part. Against measurements, r²SCAN's electronic permittivity was typically 5% off (HSE06's 2%), at worst 31% high or 66% low, and the top frequency 3%. Across 120 crystals, r²SCAN's static permittivity was typically 4% off below 20, and 21% above. Our DFT code gives the electrons' response and force constants. A repeat uses VASP. Our own scripts take slopes where runs give only forces or Berry phases, impose symmetry and sum rules, find the modes, and apply Gonze and Lee's formulas.", "caveats": ["Our PAW files hold the 4f electrons of Er in the core, as those of a trivalent ion, so its 4f moments and levels are left out unless a method treats that shell by name."]}, "notes": ["A magnet's response isn't set up here in r²SCANh, so the crystal was relaxed again in r²SCAN. Its cell is then 0.6% larger, and its gap on the k-mesh is 1.59 eV."], "caution": "Some of these results are doubtful; see the notes after them.", "structure": {"cell": {"a": 12.03, "b": 5.604, "c": 7.064}, "sites": [["Ba", "4c", 0.0955, 0.25, 0.0698], ["Er", "4c", 0.2121, 0.25, 0.6162], ["Er", "4c", 0.4259, 0.25, 0.8974], ["Cu", "4c", 0.3393, 0.25, 0.2847], ["O", "4c", 0.3989, 0.25, 0.5838], ["O", "8d", 0.0678, -0.0058, 0.6634], ["O", "8d", 0.2277, 0.0036, 0.3576]], "relaxed_in": "r²SCANh", "starting_structure": "a measured one from the Crystallography Open Database"}, "values": {"electronic_permittivity": "5.18 (in PBEsol+U, on the structure from r²SCAN)", "static_permittivity": 17.8, "refractive_index": "2.275 (in PBEsol+U, on the structure from r²SCAN)", "birefringence": "0.173 (in PBEsol+U, on the structure from r²SCAN)", "lowest_optical_vibration_at_Γ_in_cm⁻¹": "65 (in r²SCAN)", "highest_vibration_at_Γ_without_the_longitudinal_shift_in_cm⁻¹": "615 (in r²SCAN)", "highest_vibration_at_Γ_with_the_longitudinal_shift_in_cm⁻¹": 617}, "notes_on_the_results": {"notes": ["Our DFT code calculated the vibrations at Γ and the Born charges in r²SCAN, from the forces and the Berry phases with atoms moved, for the relaxed crystal, in its magnetic order and averaged over that order's domains. Perturbation theory here doesn't take that functional with spin, so the electronic permittivity is PBEsol+U's, on the same structure. HSE06 gave no electronic permittivity. One of its runs stopped before its end. So PBEsol stood in, with a U of 7 eV on Cu. In our tests PBEsol+U's value was 8 to 34% above HSE06's in seven magnets, so it doesn't compare well with another crystal's in HSE06.", "Electronic permittivity ε∞, with the ions held: 5.39 along a, 5.46 along b and 4.68 along c, with a mean of 5.18. Well below the gap and above the vibrations, the mean gives a refractive index of 2.275, and the birefringence is 0.173.", "Born charges in e, as means over directions, with their range over an element's sites: Ba +2.80, Er +3.66 to +4.06, Cu +1.61, O −2.62 to −2.36.", "Static permittivity, with the ions free and the cell held: 17.0 along a, 17.9 along b and 18.5 along c, with a mean of 17.8. Of the 12.7 that the ions add to the mean, 2.20 comes from the vibration at 272 cm⁻¹ (kinetic energy 79% O and 16% Er), 1.53 from that at 207 cm⁻¹ (42% O, 36% Cu and 21% Er) and 1.19 from that at 300 cm⁻¹ (84% O). The lowest vibration that adds 0.1 or more is at 95 cm⁻¹ (53% Ba and 42% Er), and adds 0.13. The polar vibrations' mean frequency, weighted by what each adds and taken over inverse squares, is 177 cm⁻¹.", "Optical vibrations at Γ, without the longitudinal shift, run from 65 to 615 cm⁻¹, and number 105. The lowest one's kinetic energy is 58% Er, 19% Ba, 14% O and 10% Cu, and the highest one's 100% O. With the field that a long polar wave brings, the highest frequency in any direction is 617 cm⁻¹.", "For comparison, the crystal was relaxed again and calculated wholly in PBEsol, with a U of 7 eV on Cu. Its volume there is 1.4% smaller. That gives a mean electronic permittivity of 5.22 and a static one of 18.8, with the lowest vibration at 63 cm⁻¹."], "on_the_method": {"caveats": ["Our DFT code calculated the vibrations at Γ and the Born charges in r²SCAN, from the forces and the Berry phases with atoms moved, for the relaxed crystal, in its magnetic order and averaged over that order's domains. Perturbation theory here doesn't take that functional with spin, so the electronic permittivity is PBEsol+U's, on the same structure. HSE06 gave no electronic permittivity. One of its runs stopped before its end. So PBEsol stood in, with a U of 7 eV on Cu. In our tests PBEsol+U's value was 8 to 34% above HSE06's in seven magnets, so it doesn't compare well with another crystal's in HSE06."]}}, "run_times": {"this_calculation": ["Our DFT code, r²SCAN single point, 2 runs (72 atoms, spin-polarised): 25 s (12 k-points) and 78 s (48 k-points) on 16 vCPUs (AMD EPYC).", "Our DFT code, r²SCAN relaxation (72 atoms, 12 k-points, spin-polarised, 5 steps): 70 s on 16 vCPUs (Intel Xeon).", "Our DFT code, r²SCAN single point with band energies, 3 runs (72 atoms, 48 k-points, spin-polarised): from 2.3 min (bands at 55 k-points) to 2.9 min (bands at 24 k-points) on 16 vCPUs, summing to 7.9 min.", "Our DFT code, r²SCAN finite-difference Γ-point phonons with their ground state (72 atoms, 16 k-points, spin-polarised): 5.0 h on 16 vCPUs (AMD EPYC).", "Our DFT code, r²SCAN single point with Berry-phase polarisation, 55 runs (72 atoms, 48 k-points, spin-polarised): 11 to 97 min each on 16 vCPUs, summing to 34 h.", "Our DFT code, HSE06 single point, unfinished (72 atoms, 6 k-points, spin-polarised): 5.0 h on 16 vCPUs (Intel Xeon).", "Our DFT code, PBEsol+U single point, 4 runs (72 atoms, spin-polarised): from 49 s (12 k-points) to 5.8 min (48 k-points) on 16 vCPUs, summing to 12 min.", "Our DFT code, PBEsol+U search for the lowest filling of the orbitals (72 atoms, 4 k-points, spin-polarised, light settings): 71 s on 4 vCPUs (AMD EPYC).", "Our DFT code, PBEsol+U single point with band energies, 2 runs (72 atoms, 48 k-points, spin-polarised): 5.2 min (bands at 56 k-points) and 7.4 min (bands at 54 k-points) on 32 vCPUs (AMD EPYC).", "Our DFT code, PBEsol+U single point with band energies, 4 runs (72 atoms, 48 k-points, spin-polarised): from 5.0 min (bands at 16 k-points) to 10 min (bands at 25 k-points) on 16 vCPUs, summing to 31 min.", "Our DFT code, PBEsol+U DFPT permittivity and Born charges with their ground state (72 atoms, 16 k-points, 128-point k-mesh for the field's response in a reduced basis, spin-polarised): 25 min on 32 vCPUs (AMD EPYC).", "Our DFT code, PBEsol+U relaxation (72 atoms, 12 k-points, spin-polarised, 8 steps): 14 min on 16 vCPUs (Intel Xeon).", "Our DFT code, PBEsol+U DFPT Γ-point phonons, permittivity and Born charges with their ground state (72 atoms, 16 k-points, 128-point k-mesh for the field's response in a reduced basis, spin-polarised): 3.9 h on 32 vCPUs (AMD EPYC).", "Together these used 872 vCPU-hours."]}}